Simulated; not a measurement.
{"formula": "LaNi2Sn2", "space_group": "P2_1/m", "property": "electric field gradients and quadrupole couplings", "method": {"name": "r²SCAN", "program": "our DFT code", "known_error": "In our tests on 74 crystals, 83 quadrupole couplings of various elements lay typically 10% from the measured ones, and within 25% four times in five, though small ones can be far off."}, "notes": ["The gradients are for atoms at rest. Vzz is the tensor's principal value of largest size. A coupling is the size of eQVzz/h, for the isotope's tabulated quadrupole moment Q (Stone, IAEA, INDC(NDS)-0833, 2021). A site's number counts its element's sites in the structure's order.", "Spin–orbit coupling is left out, which can move the gradients at and beside Sn. In our tests it moved some heavy elements' by next to nothing, and Bi's in Bi₂Se₃ by over half."], "caution": "Some of these results are doubtful; see the notes after them.", "values": {"sites": {"La": {"Vzz_1e21_V_per_m2": 3.99, "asymmetry": 0.06, "Vzz_axis": "at 65° to its shortest bond (to Ni)", "isotope": "139La", "quadrupole_coupling_size_MHz": 19.9, "highest_NQR_line_MHz": 4.26}, "Ni1": {"Vzz_1e21_V_per_m2": -1.64, "asymmetry": 0.63, "isotope": "61Ni", "quadrupole_coupling_size_MHz": 6.42, "highest_NQR_line_MHz": 3.41}, "Ni2": {"Vzz_1e21_V_per_m2": -1.56, "asymmetry": 0.7, "isotope": "61Ni", "quadrupole_coupling_size_MHz": 6.12, "highest_NQR_line_MHz": 3.3}, "Sn1": {"Vzz_1e21_V_per_m2": 5.4, "asymmetry": 0.77}, "Sn2": {"Vzz_1e21_V_per_m2": -13.8, "asymmetry": 0.16}}}, "structure": {"cell": {"a": 4.508, "b": 4.454, "c": 10.12, "beta": 92.08}, "sites": [["La", "2e", 0.2331, 0.25, 0.2397], ["Ni", "2e", 0.2624, 0.25, 0.6276], ["Ni", "2e", 0.81, 0.25, 0.0015], ["Sn", "2e", 0.2896, 0.25, 0.8804], ["Sn", "2e", 0.7519, 0.25, 0.5002]], "relaxed_in": "r²SCAN", "starting_structure": "a calculated one from the Open Quantum Materials Database"}, "ground_state": {"method": "r²SCAN", "program": "our DFT code", "energy_above_hull_meV_per_atom": 0, "magnetic_order": "none"}, "notes_on_the_results": {"notes": ["The gradient at Ni1 and Ni2 is less sure than the known error says. In our repeats of gradients over 0.3 × 10²¹ V/m² that passed our other checks, our DFT code's and VASP's sizes differed by over a quarter at 17 of 48 sites of Ni and 12 of 44 of Ir, against 4% of all others.", "At Ni1, Ni2, Sn1 and Sn2, a coarser mesh of k-points may change the gradient by up to a quarter, or by 0.04 × 10²¹ V/m² where it is small."]}, "run_times": {"this_property": ["Our DFT code, r²SCAN single point with electric field gradients, 2 runs (10 atoms): 36 s (968 k-points) and 47 s (1,872 k-points) on 16 vCPUs."]}}